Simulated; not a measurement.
{"formula": "NaF", "space_group": "Fm-3m", "property": "the volume at which its energy is least, and the bulk modulus", "method": {"name": "AFQMC on the volume, starting from the crystal as relaxed in r²SCAN", "program": "Our DFT code; VASP 6.6.1", "by_quantity": ["bulk modulus: AFQMC, under hydrostatic pressure; in a supercell of 8 atoms, carried to the infinite crystal by the RPA", "volume: AFQMC; in a supercell of 8 atoms, carried to the infinite crystal by the RPA"], "in_general": "Auxiliary-field quantum Monte Carlo (AFQMC), without a constraint, in a supercell of up to 168 electrons, carried to the infinite crystal by Hartree–Fock and the random-phase approximation (RPA). It takes three volumes, without vibrations. For twelve simple crystals its volumes lay 0.9% above the measurements in Goldzak et al. (2022) on average, and r²SCAN's 1.2%. Its bulk moduli missed by 2% (at most 8%), and r²SCAN's by 3%. Our DFT code does the random walk, with harder atomic datasets than a ground state's, at their own cutoff. VASP gives Hartree–Fock and the RPA. Our own scripts choose the supercells, extrapolate in the basis and the k-mesh, and add the parts.", "caveats": ["Our DFT code calculated the energy by auxiliary-field quantum Monte Carlo (AFQMC) at 10.97, 12.12 and 13.40 Å³ per atom, in a supercell of 8 atoms at one k-point, with a basis made from PBEsol's orbitals. VASP carried it to the infinite crystal by the random-phase approximation (RPA) on Hartree–Fock orbitals.", "The errors are judged from the walk's noise, and from our tests on other crystals against measurements and in larger supercells."]}, "notes": ["Our DFT code calculated the energy by auxiliary-field quantum Monte Carlo (AFQMC) at 10.97, 12.12 and 13.40 Å³ per atom, in a supercell of 8 atoms at one k-point, with a basis made from PBEsol's orbitals. VASP carried it to the infinite crystal by the random-phase approximation (RPA) on Hartree–Fock orbitals.", "The errors are judged from the walk's noise, and from our tests on other crystals against measurements and in larger supercells. The curve's shape is r²SCAN's: the volume takes only its slope from AFQMC, and the bulk modulus its curvature too."], "values": {"volume_by_AFQMC_in_Å³_per_atom": 12.2, "correction_by_AFQMC_to_the_volume_in_%": 0.7, "bulk_modulus_by_AFQMC_in_GPa": 57}, "structure": {"cell": {"a": 4.594}, "sites": [["Na", "4a", 0, 0, 0], ["F", "4b", 0.5, 0.5, 0.5]], "relaxed_in": "r²SCAN", "starting_structure": "a measured one from the Crystallography Open Database"}, "notes_on_the_results": {"notes": ["Volume by AFQMC: 12.20 ± 0.16 Å³ per atom, with the atoms at rest, which is 0.7% larger than r²SCAN's 12.12. That makes a = 4.604 ± 0.020 Å. The difference is no more than the error, so it doesn't settle which volume is the larger.", "Bulk modulus by AFQMC: 57 ± 6 GPa, at that volume. On the same path r²SCAN gives 54 GPa, at its own volume.", "From the smallest volume to the largest, AFQMC's energy changes by −9 meV per atom, and r²SCAN's by −4. Of AFQMC's, Hartree–Fock gives −15, the RPA's correlation 11 and the walk −5.", "Found in the same way, and set against r²SCAN's, the volume with Hartree–Fock alone is about 1% larger, and with the RPA on Hartree–Fock orbitals it is about the same."], "on_the_method": {"uncertainty_of_the_calculation": {"bulk modulus": "6.0 GPa", "volume": "0.16 Å³ per atom"}}}, "run_times": {"this_calculation": ["Our DFT code, PBEsol ground state (2 atoms, 150 k-points): 1 s on 4 vCPUs (Intel Xeon).", "Our DFT code, r²SCAN relaxation in a fixed cell, 3 runs (2 atoms, 12×12×12 k-mesh, 1 step): 1 s each on 4 vCPUs (Intel Xeon), summing to 3 s.", "Our DFT code, free-projection AFQMC energy with its PBEsol orbitals, 3 runs (8 atoms, 1 k-point, 56 correlated electrons, 182 orbitals, statistical error of 0.7 meV per atom): 4.2 to 5.7 min each on 32 vCPUs (Intel Xeon), summing to 15 min."]}}